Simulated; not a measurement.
{"formula": "CsCeHg2Br8", "space_group": "P-1", "property": "magnetic ground state among collinear orders", "method": {"name": "r²SCAN+rVV10", "program": "dft", "known_error": "On compounds of Ce, Yb and the actinides in our tests, it told rightly whether a magnet has a net moment or is an antiferromagnet in 29 of 41, and gave moments to 30 of 43 that have no magnetic order. Its competing phases and elements may have used any of our builds. Put on one zero, their energies agreed within 0.13 meV per atom in nine of ten, but about one magnetic run in fifty ended in another state."}, "notes": ["The moments are spins alone, and a site's is that within a sphere whose radius is about 0.4 of its atom's shortest bond.", "The values with spin–orbit coupling rest on a further run, with no atom moved and the spins started along c. All the others leave it out. A small change in Ce's spin doesn't show that the coupling matters little.", "r²SCAN leaves the 4f electron of trivalent Ce at the Fermi level, which can make an insulator a metal. A partly filled 4f shell has several states in r²SCAN, and a calculation can end in one that is up to 0.1 eV per atom above the lowest.", "Beside the open 4f shell of trivalent Ce, Eu or Yb, the gap in r²SCAN+rVV10 usually opens at the 4f levels, and was 4 to 8 times too narrow in our tests on five oxides.", "The moment on Ce is the spin alone, without the orbital moment, which opposes the spin and is usually larger."], "caution": "Some of these results are doubtful; see the notes after them.", "values": {"magnetic_order": "ferromagnetic", "kind_of_order_is_decided_in_this_method": false, "net_moment_μB_per_formula_unit": 1.0, "magnetisation_T": 0.027, "site_moments_μB": {"Ce": 1.01}, "with_spin_orbit": {"sizes_of_spin_moments_μB": {"Ce": 1.0}, "net_spin_moment_μB_per_formula_unit": 0.99}, "without_it_on_the_same_k_points": {"sizes_of_spin_moments_μB": {"Ce": 1.01}, "net_spin_moment_μB_per_formula_unit": 1.0}}, "structure": {"cell": {"a": 6.736, "b": 7.112, "c": 9.586, "alpha": 76.41, "beta": 77.55, "gamma": 81.03}, "sites": [["Cs", "1a", 0, 0, 0], ["Ce", "1g", 0, 0.5, 0.5], ["Hg", "2i", 0.4846, 0.5429, 0.2082], ["Br", "2i", 0.0824, 0.5261, 0.7824], ["Br", "2i", 0.1904, 0.842, 0.3397], ["Br", "2i", 0.4009, 0.2729, 0.4377], ["Br", "2i", 0.5389, 0.7659, 0.9575]], "relaxed_in": "r²SCAN+rVV10", "starting_structure": "a calculated one from the Alexandria database"}, "ground_state": {"method": "r²SCAN+rVV10", "program": "dft", "energy_above_hull_meV_per_atom": 64}, "notes_on_the_results": {"notes": ["The lowest orders that were compared lie within 1 meV per magnetic atom of each other, so in this method the crystal would order only below about 10 K, if at all, unless other pairs of spins couple more strongly.", "The crystal's relaxation moved far from the starting structure.", "The crystal's strongest bonds, judged by their lengths, formed layers before its relaxation, and now form a three-dimensional network.", "The magnetic order is undecided, since the lowest states are too close to rank with confidence. One of them has opposed spins and no net moment, and the values are for another.", "This is the lowest state found from 13 collinear starts. With the full k-points, and relaxed only where that promised a gain, the best other state, in which the share of Ce–Ce pairs that are opposed is none at 6.74 Å, all at 7.11 Å and all at 9.59 Å, lies within 0.1 meV per Ce of it."]}}